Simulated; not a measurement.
{"fragment": "SiH2Cl2", "formula": "SiH2Cl2", "covered_by": "PF3*, 5 in the cell, or 3.7 a nm²", "face": "Mo₃Si(110)", "about": "Part of a network of reactions for the thermal atomic layer deposition of Mo3Si on itself. The slab was cut from the crystal at rev-vdW-DF2's lattice (a = 4.891 Å), and is 6.7 Å thick, with its lowest 44% of atoms held and Si outermost. In rev-vdW-DF2 it had the lowest surface energy of 15 endings of 5 low-index faces that aren't polar, each in its smallest cell, at chemical potentials midway between those of the film's equilibria with its two neighbouring solids. In rev-vdW-DF2's tests of this slab with Cl, CO and an adatom, a finer k-mesh than the energies' moved an energy of adsorption by up to 0.008 eV (0.5%), a wider cell (where the site was the same) by 0.005 eV (0.3%), and more held layers by 0.05 eV (3.1%), where the percentages are of those energies' mean size.", "method": "Plane-wave PAW DFT in our DFT code. rev-vdW-DF2 made the structures and vibrations, from starts that learned potentials proposed, and r²SCAN+rVV10, optB88-vdW and RPBE are single points on those structures. optB88-vdW is close kin to rev-vdW-DF2, so their agreement shows little. RPBE has no dispersion, so it binds large fragments too weakly, to the slab and to each other. A star marks what is adsorbed. Energies are electronic, with no zero-point energy unless they say so. PET-MAD ran with D3 dispersion. The slab is Mo48Si24, with its lowest 32 atoms held, in a cell of 1.35 nm² by 27.5 Å, with a dipole correction. Its k-mesh is 2×2 shifted for structures and 3×3 shifted for energies, which are extrapolated from a Gaussian smearing of 0.2 eV. Each energy had a search for lower electronic states. rev-vdW-DF2's also tested for a magnet, and the other methods have spin only where it found one. In a bond or a structure the slab's atoms are marked (s) and the layer's (l), and z is from the slab's highest atom under the layer alone. Atoms count as bonded within 1.22 times the sum of their covalent radii plus 0.1 Å, and hollows of different stacking aren't told apart. Wavenumbers are with the slab held still, so by the reduced mass the stretch of a bond to one of its atoms is too low, by up to about half where that atom is much the lighter. The layer is held still too, so the stretch of a heavy atom's bond to one of its light atoms can be several times too low. The layer's copies are spectators, and whatever the equation names is added to them. Every structure has that same count, which stay whole on the slab but are arranged anew, and its energy is taken against the layer alone, as its own search arranged it, which needn't be the lowest way. What is added can squeeze the spectators into the rest of a small cell, which can cost more than on a wide face at this coverage. Only a metal atom that is added, bare or in a complex, may bond to spectators, and not if one of its ligands is their like. Any other bond to one counts as another species, and so as another step. Whether such a layer would form, or last at a process's temperature, isn't tested here.", "the_layer_alone_in_rev-vdW-DF2": {"copies_by_their_bonds": {"P to 1 Mo": 5}}, "known_errors": ["Against 9 binding energies of H, O and small molecules on Ru, Rh and Ir, derived from measurements, the mean absolute error was 0.33 eV (29% of the mean size) in rev-vdW-DF2, 0.49 (43%) in r²SCAN+rVV10, 0.33 (29%) in optB88-vdW and 0.29 (25%) in RPBE. In rev-vdW-DF2, all of them were too strong. RPBE's error is mostly that of NH₃ and two alkanes, which it binds too weakly or not at all. In rev-vdW-DF2, 7 differences between them of over 0.2 eV (0.61 on average) were 25% off, and 100% had the right sign. So rev-vdW-DF2 missed our pass mark (0.2 eV and 25%, with differences under 50% off and 85% right in sign). Trends between faces are barely tested. No measured case had a halogen, a precursor or a large ligand, or was on Mo or a compound.", "That check is of clean faces. Among spectators only two values were checked, water's binding among O on Ru and CO's barrier to burning among O on Rh (with 0.44 of a layer, against the measured 0.5), and the mean absolute error was 0.18 eV (20% of the mean size) in rev-vdW-DF2, 0.33 (37%) in r²SCAN+rVV10, 0.18 (21%) in optB88-vdW and 0.27 (30%) in RPBE. These are too few for a pass.", "A lower arrangement may exist. A fragment that is no step's reactant has seldom had such a start.", "Of 161 random states and tops on covered faces, a search twice as long from another seed found one lower by over 0.1 eV for 29 (18%), by 1.12 eV at most, and only a higher one for 25. It found one for 1 of the 2 that had none.", "In 14 random cases with no spin in the narrower cells, VASP's r²SCAN+rVV10 gave the saddles' heights over their two ends within 0.008 eV of this program's on average (1.0% of their mean size), and 0.04 eV at worst."], "search": "The learned potential PET-MAD relaxed 56 starts, and then 32 changes to the lowest. The starts brought the free molecule down onto the layer or into a hole in it, or took its poses from the clean face, so a lower form may lie behind a barrier. Some were set aside, as a spectator broke up (10 starts); a spectator rose out of contact with the slab (4 starts); it broke up (1 start). Another learned potential relaxed the lowest again. DFT relaxed 7 of the proposed structures. The given state is from one that was taken from the path of a step.", "reaction": "SiH2Cl2(g) → SiH2Cl2*", "its_energy_eV": {"covered": {"rev-vdW-DF2": -0.74, "r²SCAN+rVV10": -0.89, "optB88-vdW": -0.68, "RPBE": 0.57, "range": "1.46 eV, 203% of their mean size (0.21 eV without RPBE)", "signs": "differ, but only by RPBE's"}, "clean": {"rev-vdW-DF2": -1.57, "r²SCAN+rVV10": -1.67, "optB88-vdW": -1.44, "RPBE": -0.77}}, "rise_from_the_clean_face_eV": {"rev-vdW-DF2": 0.82, "r²SCAN+rVV10": 0.78, "optB88-vdW": 0.76, "RPBE": 1.34, "range": "0.58 eV, 63% of their mean size (0.06 eV without RPBE)", "signs": "agree"}, "entrance": "PET-MAD pressed the molecule through the layer onto the slab and lifted it off in several ways, and DFT relaxed only the highest point of the lowest one or two, with the height of its centre held and springs that keep its bonds from stretching far, which can raise it. A point whose layer then moved by over 0.8 Å is passed over, so the easiest way in may be lower. It lay 4.7 Å from the slab, and at -0.14 eV against the free molecule in rev-vdW-DF2. So no clear barrier over the gas was seen, but the potential may hide one further in.", "in_rev-vdW-DF2": {"bonded": "Si to 2 Mo and 2 Si; H to 1 Mo (×2)", "bonded_on_the_clean_face": "Si to 2 Mo and 2 Si; H to 1 Mo (×2)", "bonds_to_the_slab_Å": {"Si2–Mo(s)": [2.6, 2.62], "Si2–Si(s)": [2.72, 2.79], "H3–Mo(s)": [1.81], "H4–Mo(s)": [1.8]}, "own_bonds_Å": {"Cl1–Si2": 2.11, "Si2–H3": 1.7, "Si2–H4": 1.71, "Si2–Cl5": 2.09}, "bader_charge_e": -0.39, "bader_charges_e": {"Cl1": -0.69, "Si2": 1.96, "H3": -0.49, "H4": -0.48, "Cl5": -0.69}, "work_function_eV": {"the_layer_alone": 5.36, "with_it": 5.4}, "wavenumbers_cm-1": "56 114 126 129 139 236 242 456 490 644 659 1072 1114 1559 1582", "to_the_nearest_spectators_Å": ["Cl5–F(l) 2.87", "Cl1–F(l) 2.90", "Cl5–F(l) 3.20"], "structure_Å": "Cl1 0.00 0.00 2.97; Si2 -0.56 -1.60 1.71; H3 1.09 -1.85 1.37; H4 -2.24 -1.46 1.40; Cl5 -1.02 -3.01 3.17; Mo(s) -2.13 -1.74 -0.38; Mo(s) 0.95 -1.56 -0.41; Si(s) -0.59 -3.78 -0.02; Si(s) -0.63 0.49 -0.04; F(l) 1.71 -3.86 2.98; F(l) -2.87 0.37 2.95; F(l) -3.19 -5.27 2.49"}, "doubts": ["Some of these results are doubtful; see the notes after them."], "notes_on_the_results": {"doubts": ["In rev-vdW-DF2 3 of 7 starts of SiH2Cl2* didn't stay as they were. The lowest of those became SiHCl2* + H*, 0.08 eV above the given state, which may be short-lived.", "In rev-vdW-DF2 2 of 3 starts of SiH2Cl2* on the clean face didn't stay as they were. The lowest of those became SiHCl2* + H*, 0.31 eV above the given state, which may be short-lived."]}, "run_times": ["a search for a fragment's layers with the learned potential PET-MAD (120 atoms): 2,661 s on 16 vCPUs (AMD EPYC).", "anneals by molecular dynamics, and relaxations with a learned potential, and not DFT (92 atoms): 115 s on one shared H100.", "relaxations with a learned potential, and not DFT, 2 runs (92 to 97 atoms): 2 s each on one shared H100.", "rev-vdW-DF2 relaxation of a slab in our DFT code, 12 runs (92 to 97 atoms): 92 to 254 s each on 16 vCPUs (AMD EPYC, Intel Xeon).", "rev-vdW-DF2 single point on a slab in our DFT code, with a search for lower electronic states, 5 runs (92 to 97 atoms): 29 to 710 s each on 16 vCPUs (AMD EPYC, Intel Xeon).", "a search for a fragment's poses with the learned potential PET-MAD (77 atoms): 263 s on 16 vCPUs (AMD EPYC).", "a search for a fragment's poses among spectators with the learned potential PET-MAD (97 atoms): 1,148 s on 16 vCPUs (Intel Xeon).", "r²SCAN+rVV10 single point on a slab in our DFT code, with a search for lower electronic states, 3 runs (92 to 97 atoms): 293 to 425 s each on 16 vCPUs (Intel Xeon).", "optB88-vdW single point on a slab in our DFT code, with a search for lower electronic states, 3 runs (92 to 97 atoms): 55 to 137 s each on 16 vCPUs (AMD EPYC, Intel Xeon).", "RPBE single point on a slab in our DFT code, with a search for lower electronic states, 3 runs (92 to 97 atoms): 51 to 115 s each on 16 vCPUs (AMD EPYC, Intel Xeon).", "rev-vdW-DF2 force constants of an adsorbate by finite differences in our DFT code (97 atoms): 1,313 s on 16 vCPUs (Intel Xeon).", "rev-vdW-DF2 relaxation with a molecule's height held in our DFT code, with the learned potential PET-MAD choosing the steps, 2 runs (97 atoms): 95 to 107 s each on 16 vCPUs (AMD EPYC)."]}